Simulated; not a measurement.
{"formula": "Al1.875Dy0.125O3", "space_group": "R-3c", "property": "random alloy", "of": {"alloy": "(Al1-xDyx)2O3", "x": 0.062}, "method": {"name": "r²SCAN on a special quasirandom cell of 120 atoms, at 0 K and without the entropy of mixing; the gap is HSE06's without spin–orbit coupling, self-consistent on one k-point, plus what a dense mesh adds in the end members, and with degenerate band edges averaged", "program": "Our DFT code, and icet 4.0 for the arrangement"}, "notes": ["Real 4f levels can lie within the gap, and absorb light below it.", "In our tests two codes' mixing energies differed by up to 1.3 meV per atom, which here would be 0.06 eV in the interaction parameter.", "Holding 4f in the core leaves false steps in volume: in our tests on insulators it was about 2% too large with Pr or Nd and 1 to 2% too small with Dy to Tm, against about 0.5% too large with La, Y or Lu. So the end members' difference in size, and the mixing energy that comes from it, can be far off where that difference is small.", "The cell holds only 3 Dy atoms, so it is a rough stand-in for a random alloy.", "The distances are means over each shared site's 6 nearest atoms.", "Dy is calculated as trivalent, with its 4f electrons held in the core, so their moment and levels are left out. Its PAW file is pslibrary's, regenerated with an added f projector that was set by agreement with VASP.", "Holding 4f in the core leaves false steps in formation energy from one lanthanide to the next. In our tests against measurement, and relative to La₂O₃, the sesquioxides in plain r²SCAN are bound too weakly by 0.4 eV for each Pr, 0.25 for Nd and 0.1 for Sm, and too strongly by up to 0.1 for Tb to Er and 0.2 for Tm. Gd's and Lu's, with 4f in the valence, are 0.15 and 0.2 too weak on that scale. The steps are smaller in alloys. A frozen 4f shell overstates the lanthanides' contraction. In our r²SCAN tests against measured cells, insulators' volumes were typically 2% too large with Pr or Nd and 1 to 2% too small with Dy to Tm, against 0.5% too large with Y, La or Lu."], "caution": "Some of these results are doubtful; see the notes after them.", "structure": {"cell": {"a": 4.839, "c": 13.031}, "sites": [[{"Al": 0.938, "Dy": 0.062}, "12c", 0, 0, 0.1458], ["O", "18e", 0.304, 0, 0.25]], "relaxed_in": "r²SCAN", "starting_structure": "one between the relaxed Al2O3 and Dy2O3, both begun in the structure of Al2O3, which is a measured one from the Crystallography Open Database"}, "values": {"band_gap_eV": 7.44, "band_gap_with_spin_orbit_eV": null, "gap_type": null, "bowing_at_this_x_eV": null, "end_members_gaps_in_this_structure_eV": {"Al2O3": 8.1, "Dy2O3": 5.81}, "mixing_energy_meV_per_atom": 48.7, "interaction_parameter_eV_per_shared_site": 2.076, "formation_energy_eV_per_atom": -3.294, "density_g_per_cm3": 4.48, "volume_Å3_per_atom": 8.81, "volume_above_vegards_law_percent": 0.0, "mean_nearest_neighbour_distances_Å": {"Al–O": 1.93, "Dy–O": 2.21}}, "ground_state": {"method": "r²SCAN", "program": "our DFT code", "energy_above_hull_meV_per_atom": 63}, "notes_on_the_results": {"notes": ["Those differ slightly, which adds to the error of any difference between the runs, and can by itself fail a check.", "The valence top has only 33% of its weight at Γ. So the gap is neither direct nor indirect, and may be that of an impurity level within Al2O3's gap.", "The gap with spin–orbit coupling isn't given, since our DFT code can't add it with the PAW data that hold the 4f electrons of Dy in the core.", "The bowing has no value, since a band edge is unlike the end members'. Taken as they stand, the gaps would give 9.16 eV.", "That figure is of the gap at Γ, which is 8.10 eV in Al2O3 and 6.01 in Dy2O3.", "Among measured and predicted phases the hull is of Al2O3 (R-3c) and Dy3Al5O12 (Ia-3d), and lies 14 meV per atom below the end members in this structure, from which the mixing energy is taken.", "The structure is the supercell's average, in Al2O3's symmetry, and the atoms lie up to 0.44 Å from its sites. A learned potential took the relaxation's first steps, and DFT finished it.", "The formation energy is relative to fcc Al, hcp Dy (taken without spin, though weak 5d moments would lower that metal by about 20 meV per atom in r²SCAN with 4f frozen) and O₂ molecules."], "on_the_method": {"known_error": "In our tests on 19 crystals other than halides to which it gave over 6 eV, HSE06 missed the measured gap, mostly an edge of absorption, by 0.65 eV on average, and was usually too narrow."}}, "run_times": {"this_property": ["Our DFT code, r²SCAN single point, 3 runs (10 atoms): from 3 s (100 k-points, spin-polarised) to 6 s (448 k-points) on 4 vCPUs, summing to 14 s.", "Our DFT code, r²SCAN relaxation (10 atoms, 100 k-points, 5 steps): 5 s on 4 vCPUs (Intel Xeon 6975P-C).", "Our DFT code, r²SCAN single point with band energies, 2 runs (10 atoms, 100 k-points): 2 s (bands at 3 k-points) and 6 s (bands at 101 k-points) on 4 vCPUs (Intel Xeon 6975P-C).", "The learned potential PET-OMat, first guess at the structure, which DFT may not use (10 atoms): 8 s on 4 vCPUs (AMD EPYC).", "Our DFT code, r²SCAN single point, 4 runs (10 atoms): from 5 s to 10 s (both of those: 4×4×4 k-mesh, spin-polarised) on 4 vCPUs (AMD EPYC), summing to 27 s.", "Our DFT code, r²SCAN relaxation, 3 runs (10 atoms): from 4 s (50 k-points, 2 steps) to 7 s (50 k-points, 7 steps) on 4 vCPUs (AMD EPYC), summing to 17 s.", "Our DFT code, r²SCAN relaxation (120 atoms, 2×2×2 k-mesh, 5 steps): 46 s on 16 vCPUs (Intel Xeon).", "Our DFT code, r²SCAN single point with band energies, 3 runs (10 atoms, 4×4×4 k-mesh): from 4 s (bands at 11 k-points) to 6 s (bands at 61 k-points) on 4 vCPUs (AMD EPYC), summing to 15 s.", "Our DFT code, r²SCAN single point with band energies (120 atoms, 1 k-point, bands at 4 k-points): 22 s on 16 vCPUs (Intel Xeon).", "The learned potential PET-OMat, relaxations of the shaken end members, with the choice of their supercell (120 atoms): 27 s on 4 vCPUs (Intel Xeon).", "Our DFT code, HSE06 single point with band energies, 2 runs (10 atoms, bands at 5 k-points): 10 s (4×4×4 k-mesh) and 14 s (12 k-points) on 16 vCPUs.", "Our DFT code, HSE06 single point with band energies, 2 runs (10 atoms, bands at 5 k-points): 22 s (12 k-points) and 62 s (50 k-points) on 16 vCPUs.", "icet and the learned potential PET-OMat, search for a special quasirandom structure, and its relaxation to start DFT from (120 atoms): 38 s on 4 vCPUs (Intel Xeon).", "Our DFT code, HSE06 single point with unfolded bands (120 atoms, 1 k-point, bands at 2 k-points): 4.3 min on 16 vCPUs (AMD EPYC).", "Together these used 2.1 vCPU-hours.", "Its runs, timed or not, include those on its pure end members."]}}